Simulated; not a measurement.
{"formula": "Ba4GaTaO8", "space_group": "Cmmm", "property": "spin–orbit splittings at the band edges", "method": {"name": "r²SCAN with spin–orbit coupling", "program": "dft", "known_error": "In our tests on 11 semiconductors with no atom heavier than tellurium, r²SCAN's split-off energies were typically 5% under the measured ones (in Carrier and Wei, arXiv:cond-mat/0403409), while its gaps are usually too narrow, and its spin splittings have had only one test against measurement (Sakano et al., arXiv:1205.3005)."}, "notes": ["The bands, and so the gap, were made self-consistent with spin–orbit coupling, with no atom moved.", "The crystal has an inversion, which with time reversal keeps every level twofold, so no band's spins are split.", "Coordinates of k are in the reciprocal axes of the conventional cell.", "The remaining notes are on the crystal's structure and ground state.", "In a wide-gap oxide of Ti, V, Nb, Ta, Mo or W, the gap in r²SCAN is typically 0 to 15% below the measured edge of absorption, by our tests."], "structure": {"cell": {"a": 5.76, "b": 13.257, "c": 5.75}, "sites": [["Ba", "4i", 0, 0.3527, 0], ["Ba", "4j", 0, 0.144, 0.5], ["Ga", "2a", 0, 0, 0], ["Ta", "2c", 0.5, 0, 0.5], ["O", "4i", 0, 0.1483, 0], ["O", "4j", 0, 0.348, 0.5], ["O", "8o", 0.2559, 0, 0.2557]], "relaxed_in": "r²SCAN", "starting_structure": "a calculated one, made by putting other elements into a structure from the Materials Project or the Crystallography Open Database and relaxing it with the learned potential PET-OMat"}, "values": {"r²SCAN_gap_without_the_coupling_eV": 3.81, "r²SCAN_gap_with_the_coupling_eV": 3.79, "valence_top_at": "zone-boundary point k = (0, 1, 0)", "conduction_bottom_at": "zone-boundary point k = (0, 1, 0)", "valence_spin_splitting_meV": 0, "valence_spin_splitting_coefficient_α_eV_Å": 0, "conduction_spin_splitting_meV": 0, "conduction_spin_splitting_coefficient_α_eV_Å": 0}, "ground_state": {"method": "r²SCAN", "program": "dft", "energy_above_hull_meV_per_atom": 0, "magnetic_order": "none"}, "notes_on_the_results": {"notes": ["Without the coupling, neither edge is a threefold level that lies clear of the other bands, so no split-off energy is given."]}, "run_times": {"this_property": ["r²SCAN+SOC single point with band energies (14 atoms, 48 k-points, with a search for the band edges over many further k-points): 19 s on 16 vCPUs (AMD EPYC)."]}}